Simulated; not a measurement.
{"material": "amorphous Sn₆₀Al₄₀ oxide", "nominal_atomic_percent": {"Al": 14.29, "O": 64.29, "Sn": 21.43}, "how_its_cells_were_made": "The learned potential PET-MAD-S 1.6 cooled 6 melts of about 98 atoms (starting temperature 3200 to 3700 K) at 70 to 81 K/ps, with its pressure corrected to DFT's, to 45% of their starting temperature, and then to 300 K in a few ps. VASP, in r²SCAN+rVV10 without spin, then relaxed each glass's atoms and volume at 0 K. Springs kept the hot anions from pairing. So fast a quench leaves more disorder than a real glass has, and the composition may really crystallise or unmix.", "cell": "Number 4 of 6. One cell's values scatter about the glass's.", "atoms_in_the_cell": {"Al": 14, "O": 63, "Sn": 21}, "structure": {"method": "A learned potential's quench, last relaxed in r²SCAN+rVV10 by our DFT code.", "cubic_cell_side_angstrom": 10.439, "positions_angstrom": {"Al": [[1.53, 2.62, 4.11], [7.63, 8.36, 7.16], [5.76, 3.22, 6.07], [10.15, 3.62, 8.73], [10.36, 8.31, 5.98], [2.67, 3.33, 6.9], [3.5, 7.08, 2.56], [6.87, 2.98, 8.95], [10.28, 3.68, 1.7], [0.02, 9.48, 1.15], [8.53, 9.29, 3.72], [5.82, 8.8, 2.19], [2.94, 4.39, 1.92], [1.82, 2.53, 9.98]], "O": [[1.27, 8.5, 0.29], [0.33, 9.9, 4.95], [2.93, 5.52, 3.34], [6.92, 6.71, 7.2], [3.27, 5.04, 7.28], [2.23, 1.49, 6.88], [7.41, 8.11, 2.97], [9.7, 4.47, 6.81], [1.68, 3.58, 8.49], [4.3, 2.7, 7.1], [10.12, 1.82, 8.2], [2.07, 3.86, 5.29], [7.9, 1.75, 10.34], [3.19, 3.53, 0.2], [7.37, 9.29, 8.66], [4.58, 5.67, 1.72], [4.97, 7.31, 3.73], [9.07, 2.85, 2.66], [9.4, 10.18, 2.37], [0.04, 2.22, 5.03], [7.03, 8.94, 5.6], [6.12, 3.88, 10.36], [4.76, 5.99, 9.24], [0.83, 9.33, 7.34], [7.74, 5.37, 4.41], [4.32, 7.47, 6.66], [2.06, 7.02, 8.85], [5.4, 1.79, 5.05], [9.53, 7.9, 4.34], [6.3, 4.13, 7.56], [5.13, 9.87, 3.56], [9.45, 9.84, 10.13], [6.08, 7.77, 0.69], [7.19, 1.65, 7.74], [9.95, 5.42, 1.57], [8.88, 10.38, 6.75], [4.19, 3.27, 2.59], [1.43, 3.42, 2.52], [5.18, 4.74, 5.27], [7.49, 2.81, 5.49], [8.41, 3.94, 8.97], [0.25, 3.08, 0.08], [6.25, 2.06, 2.25], [3.6, 9.43, 8.78], [1.99, 7.75, 3.36], [6.89, 10.0, 1.27], [5.32, 10.31, 6.75], [10.38, 5.52, 9.09], [4.04, 0.8, 1.4], [10.27, 5.2, 4.09], [1.31, 7.14, 6.08], [7.8, 0.44, 4.03], [9.22, 7.58, 7.15], [5.26, 1.7, 9.34], [7.86, 6.6, 9.73], [3.05, 9.33, 5.5], [2.14, 5.69, 0.73], [2.4, 0.97, 9.67], [1.49, 10.29, 1.89], [7.18, 5.49, 2.0], [9.46, 7.83, 1.24], [3.93, 8.54, 1.61], [2.62, 1.21, 3.98]], "Sn": [[4.97, 2.45, 0.7], [5.18, 5.74, 7.21], [8.02, 1.22, 1.95], [4.02, 0.86, 7.96], [2.86, 5.28, 9.26], [8.56, 0.62, 8.8], [1.6, 5.79, 4.72], [1.94, 9.7, 3.81], [2.55, 8.28, 7.41], [5.82, 5.41, 3.5], [0.43, 6.66, 0.18], [9.08, 3.79, 4.98], [6.16, 5.84, 0.28], [7.1, 0.76, 5.86], [0.39, 0.78, 6.57], [8.79, 6.47, 2.98], [8.6, 5.75, 7.98], [5.0, 8.82, 5.3], [7.8, 8.57, 0.07], [2.92, 9.78, 0.38], [4.59, 1.38, 3.33]]}}, "density": {"method": "The volume that VASP's r²SCAN+rVV10 gave after the learned potential's quench.", "known_error": "It was 4% from the measured density (root mean square) in 45 oxide glasses and dense films.", "g_per_cm3": 5.66}, "thermal_conductivity": {"method": "Calculated by the harmonic theory of Allen and Feldman, in r²SCAN+rVV10 without spin, by our plane-wave PAW DFT code. That relaxed the cell's atoms again at its volume, to 0.003 eV/Å, and found its force constants by perturbation theory, at 500 eV and Γ. They were interpolated to 4×4×4 wavevectors, with the long-ranged forces of the Born charges. A mode's diffusivity sums its couplings to the others by the heat flux, and we gave that sum's delta function a Gaussian's standard deviation of 1.3 meV, which is four spacings of the lower half of the modes. The modes have Bose–Einstein statistics, and the structure is frozen at every temperature. Anharmonicity, the long free paths of sound waves, any electrons' heat and a film's interfaces are left out.", "known_error": "It usually reads low, and it failed its check on films. For about 55 bulk oxide glasses at room temperature, it gave a median 0.8 of the measured value, and 0.65 to 1.1 for eight in ten. About a quarter of those were measured as diffusivities, which we multiplied by our own heat capacities. For 19 oxide and nitride films the median was 0.8 too, but that range was 0.5 to 1.6, and it predicted the changes between one laboratory's films no better than assuming none. In–Zn and In–Ga–Zn oxides read 0.45 to 0.75, and no oxide of Hf or Zr could be checked. Other temperatures are nearly unchecked, and the cold values can be much lower still, as Si₃N₄'s was at 100 K.", "at_300_k_w_per_m_k": 0.92, "along_x_y_and_z_at_300_k_w_per_m_k": [0.898, 0.936, 0.925], "by_temperature_w_per_m_k": {"100 K": 0.428, "150 K": 0.611, "200 K": 0.748, "250 K": 0.848, "300 K": 0.92, "400 K": 1.01, "500 K": 1.06, "600 K": 1.1}}, "dielectric_response": {"method": "Perturbation theory in r²SCAN+rVV10 by our DFT code, on a shifted 2×2×2 mesh, with the ions' part from the harmonic modes at Γ. One soft mode can dominate that part in a cell.", "known_error": "These weren't themselves checked against measurements. In 356 oxide cells both constants were a median 2% above those of a method in VASP, whose static constant erred by about 25% against measured oxides. That one was 1.6 to 1.8 times too high for five of nine films with much La or Zr, and only 0.4 to 0.6 of the four highest measured constants, those of Nb₂O₅, SrTa₂O₆, LaLuO₃ and a bismuth borate.", "electronic_dielectric_constant": 3.86, "static_dielectric_constant": 12.9, "mean_born_charges_e": {"Al": 2.97, "O": -2.03, "Sn": 4.11}}, "run_times": ["r²SCAN+rVV10 relaxation, perturbation theory with a field and Allen–Feldman sums in our DFT code (98 atoms): 429 s on 16 vCPUs (AMD EPYC)."]}